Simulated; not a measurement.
{"series": "Wet etching by NH₃, with 3 further water molecules: MO₂(OH)–OMO₂OH", "what_changes": "the element M", "about": "These values are gathered from the members' own records, and the series may have further members that aren't given here. A pair of members is compared in the methods that have both. The methods disagree on it if two put it in opposite orders, each by more than any stated margin, and it's otherwise too close to tell if one is within that margin. Signs are counted likewise. A percentage is null where the mean size is within the margin. Agreement between methods doesn't show that they're right.", "quantities": [{"quantity": "the free-energy barrier at 25 °C, in kJ/mol, as the largest rise from the separate reactants, their complex or an intermediate", "methods_and_checks": ["Each cluster is a free molecule, whose name gives the bond that breaks after a dash, or as atoms 1 and 2 of its SMILES, and one step's rate isn't a film's etch rate. The functionals' values are def2-TZVPD single points by PySCF 2.15.1, in SMD water unless another continuum is named, on B3LYP-D4's structures, which a learned potential proposed, and with B3LYP-D4's vibrations. Any CCSD(T) is Psi4 1.11's DLPNO, with MP2's correction to the basis limit and ωB97M-V's solvation. The separate reactants are the cluster alone, and the etchant with its waters, each at 1 mol/L but for water, which is pure. Every method's barrier is along the path whose top is the lowest found by ωB97M-V, though it may start from a minimum beside that path, and every method's highest free energy is on that same path, which needn't be the lowest by the other methods. These calculations missed their check against measurements. ωB97M-V's barriers are 13 kJ/mol (17%) off on average for molecules in water, and order 49 of 53 clearly different pairs rightly, but its differences are about as far off as the measured ones are large. Against films' etch rates it's 27 kJ/mol (30%) off for Si, Ge and their compounds, and 44 (54%) too low for metals' oxides. It orders only 24 of 35 clear pairs of films rightly, and wrongly makes nitride faster than silica in dilute HF, and Ge slower than Si in H₂O₂.", "A metal starts with at most four neighbours here, fewer than it has in many solids, and so may react far more easily than its film. Its levels include its uptake of water, which is taken to be fast, so they aren't like for like with a nonmetal's. It can take up only the case's own few waters, which it shares with any second metal, so it may still have too few."], "members": [{"member": "MoO₂(OH)–OMoO₂OH", "note": "Binding first. Its record lists a doubt.", "ωB97M-V": 56.0, "PBE0-D3(BJ)": 90.9, "r²SCAN-D4": 79.7, "LC-ωPBE-D3(BJ)": 67.5, "ωB97M-V in C-PCM": 55.4}, {"member": "WO₂(OH)–OWO₂OH", "note": "Binding first.", "ωB97M-V": 53.7, "PBE0-D3(BJ)": 65.3, "r²SCAN-D4": 62.4, "LC-ωPBE-D3(BJ)": 58.5, "ωB97M-V in C-PCM": 53.2}], "agreement": {"margin": 4.0, "all methods": {"on_each_member's_sign": {"agree": 2, "disagree": 0}, "on_each_pair's_order": {"agree": 0, "disagree": 0, "too_close_to_tell": 1}}, "PBE0-D3(BJ) against ωB97M-V": {"on_each_member's_sign": {"agree": 2, "disagree": 0}, "on_each_pair's_order": {"agree": 0, "disagree": 0, "too_close_to_tell": 1}, "mean_difference": 23.2, "mean_absolute_difference_as_percent_of_the_mean_size": 42.4, "mean_absolute_difference_in_changes_between_members_as_percent_of_their_mean_size": null}, "r²SCAN-D4 against ωB97M-V": {"on_each_member's_sign": {"agree": 2, "disagree": 0}, "on_each_pair's_order": {"agree": 0, "disagree": 0, "too_close_to_tell": 1}, "mean_difference": 16.2, "mean_absolute_difference_as_percent_of_the_mean_size": 29.5, "mean_absolute_difference_in_changes_between_members_as_percent_of_their_mean_size": null}, "LC-ωPBE-D3(BJ) against ωB97M-V": {"on_each_member's_sign": {"agree": 2, "disagree": 0}, "on_each_pair's_order": {"agree": 0, "disagree": 0, "too_close_to_tell": 1}, "mean_difference": 8.15, "mean_absolute_difference_as_percent_of_the_mean_size": 14.9, "mean_absolute_difference_in_changes_between_members_as_percent_of_their_mean_size": null}, "ωB97M-V in C-PCM against ωB97M-V": {"on_each_member's_sign": {"agree": 2, "disagree": 0}, "on_each_pair's_order": {"agree": 0, "disagree": 0, "too_close_to_tell": 1}, "mean_difference": -0.55, "mean_absolute_difference_as_percent_of_the_mean_size": 1.0, "mean_absolute_difference_in_changes_between_members_as_percent_of_their_mean_size": null}}}, {"quantity": "the path's highest free energy above the separate reactants at 25 °C, in kJ/mol", "methods_and_checks": ["Each cluster is a free molecule, whose name gives the bond that breaks after a dash, or as atoms 1 and 2 of its SMILES, and one step's rate isn't a film's etch rate. The functionals' values are def2-TZVPD single points by PySCF 2.15.1, in SMD water unless another continuum is named, on B3LYP-D4's structures, which a learned potential proposed, and with B3LYP-D4's vibrations. Any CCSD(T) is Psi4 1.11's DLPNO, with MP2's correction to the basis limit and ωB97M-V's solvation. The separate reactants are the cluster alone, and the etchant with its waters, each at 1 mol/L but for water, which is pure. Every method's barrier is along the path whose top is the lowest found by ωB97M-V, though it may start from a minimum beside that path, and every method's highest free energy is on that same path, which needn't be the lowest by the other methods. These calculations missed their check against measurements. ωB97M-V's barriers are 13 kJ/mol (17%) off on average for molecules in water, and order 49 of 53 clearly different pairs rightly, but its differences are about as far off as the measured ones are large. Against films' etch rates it's 27 kJ/mol (30%) off for Si, Ge and their compounds, and 44 (54%) too low for metals' oxides. It orders only 24 of 35 clear pairs of films rightly, and wrongly makes nitride faster than silica in dilute HF, and Ge slower than Si in H₂O₂.", "A metal starts with at most four neighbours here, fewer than it has in many solids, and so may react far more easily than its film. Its levels include its uptake of water, which is taken to be fast, so they aren't like for like with a nonmetal's. It can take up only the case's own few waters, which it shares with any second metal, so it may still have too few."], "members": [{"member": "MoO₂(OH)–OMoO₂OH", "ωB97M-V": 11.7, "PBE0-D3(BJ)": 21.7, "r²SCAN-D4": 6.4, "LC-ωPBE-D3(BJ)": 16.2, "ωB97M-V in C-PCM": -4.4}, {"member": "WO₂(OH)–OWO₂OH", "ωB97M-V": -15.9, "PBE0-D3(BJ)": -4.6, "r²SCAN-D4": -19.2, "LC-ωPBE-D3(BJ)": -14.6, "ωB97M-V in C-PCM": -41.9}], "agreement": {"margin": 4.0, "all methods": {"on_each_member's_sign": {"agree": 1, "disagree": 1}, "on_each_pair's_order": {"agree": 1, "disagree": 0}}, "PBE0-D3(BJ) against ωB97M-V": {"on_each_member's_sign": {"agree": 2, "disagree": 0}, "on_each_pair's_order": {"agree": 1, "disagree": 0}, "mean_difference": 10.7, "mean_absolute_difference_as_percent_of_the_mean_size": 77.2, "mean_absolute_difference_in_changes_between_members_as_percent_of_their_mean_size": 4.7}, "r²SCAN-D4 against ωB97M-V": {"on_each_member's_sign": {"agree": 2, "disagree": 0}, "on_each_pair's_order": {"agree": 1, "disagree": 0}, "mean_difference": -4.3, "mean_absolute_difference_as_percent_of_the_mean_size": 31.2, "mean_absolute_difference_in_changes_between_members_as_percent_of_their_mean_size": 7.2}, "LC-ωPBE-D3(BJ) against ωB97M-V": {"on_each_member's_sign": {"agree": 2, "disagree": 0}, "on_each_pair's_order": {"agree": 1, "disagree": 0}, "mean_difference": 2.9, "mean_absolute_difference_as_percent_of_the_mean_size": 21.0, "mean_absolute_difference_in_changes_between_members_as_percent_of_their_mean_size": 11.6}, "ωB97M-V in C-PCM against ωB97M-V": {"on_each_member's_sign": {"agree": 1, "disagree": 1}, "on_each_pair's_order": {"agree": 1, "disagree": 0}, "mean_difference": -21.1, "mean_absolute_difference_as_percent_of_the_mean_size": 152.5, "mean_absolute_difference_in_changes_between_members_as_percent_of_their_mean_size": 35.9}}}, {"quantity": "the free energy of the whole reaction with the neutral reagent, between separate molecules with no explicit water at 25 °C, in kJ/mol", "methods_and_checks": ["Each cluster is a free molecule, whose name gives the bond that breaks after a dash, or as atoms 1 and 2 of its SMILES, and one step's rate isn't a film's etch rate. The functionals' values are def2-TZVPD single points by PySCF 2.15.1, in SMD water unless another continuum is named, on B3LYP-D4's structures, which a learned potential proposed, and with B3LYP-D4's vibrations. Any CCSD(T) is Psi4 1.11's DLPNO, with MP2's correction to the basis limit and ωB97M-V's solvation. The separate reactants are the cluster alone, and the etchant with its waters, each at 1 mol/L but for water, which is pure.", "Against eight measured equilibria, ωB97M-V's net reactions are 28 kJ/mol (109%) too favourable for the four in which HF replaces a borate's OH, and 6 (47%) off on average for the rest."], "members": [{"member": "MoO₂(OH)–OMoO₂OH", "note": "The form of [NH2][Mo](=[O])(=[O])[OH] that is used has NH₃(Mo) and O(Mo) in place of the named form's NH₂(Mo) and OH(Mo), since none was found that is clearly lower by ωB97M-V.", "ωB97M-V": 1.0, "PBE0-D3(BJ)": 1.1, "r²SCAN-D4": 3.0, "LC-ωPBE-D3(BJ)": 3.3, "CCSD(T)": -4.5, "ωB97M-V in C-PCM": 2.7}, {"member": "WO₂(OH)–OWO₂OH", "note": "The form of [NH2][W](=[O])(=[O])[OH] that is used has NH₃(W) and O(W) in place of the named form's NH₂(W) and OH(W), since none was found that is clearly lower by ωB97M-V.", "ωB97M-V": 18.7, "PBE0-D3(BJ)": 16.0, "r²SCAN-D4": 17.9, "LC-ωPBE-D3(BJ)": 19.2, "CCSD(T)": 13.4, "ωB97M-V in C-PCM": 18.8}], "agreement": {"margin": 4.0, "all methods": {"on_each_member's_sign": {"agree": 1, "disagree": 0, "too_close_to_tell": 1}, "on_each_pair's_order": {"agree": 1, "disagree": 0}}, "PBE0-D3(BJ) against ωB97M-V": {"on_each_member's_sign": {"agree": 1, "disagree": 0, "too_close_to_tell": 1}, "on_each_pair's_order": {"agree": 1, "disagree": 0}, "mean_difference": -1.3, "mean_absolute_difference_as_percent_of_the_mean_size": 14.2, "mean_absolute_difference_in_changes_between_members_as_percent_of_their_mean_size": 15.8}, "r²SCAN-D4 against ωB97M-V": {"on_each_member's_sign": {"agree": 1, "disagree": 0, "too_close_to_tell": 1}, "on_each_pair's_order": {"agree": 1, "disagree": 0}, "mean_difference": 0.6, "mean_absolute_difference_as_percent_of_the_mean_size": 14.2, "mean_absolute_difference_in_changes_between_members_as_percent_of_their_mean_size": 15.8}, "LC-ωPBE-D3(BJ) against ωB97M-V": {"on_each_member's_sign": {"agree": 1, "disagree": 0, "too_close_to_tell": 1}, "on_each_pair's_order": {"agree": 1, "disagree": 0}, "mean_difference": 1.4, "mean_absolute_difference_as_percent_of_the_mean_size": 14.2, "mean_absolute_difference_in_changes_between_members_as_percent_of_their_mean_size": 10.2}, "CCSD(T) against ωB97M-V": {"on_each_member's_sign": {"agree": 1, "disagree": 0, "too_close_to_tell": 1}, "on_each_pair's_order": {"agree": 1, "disagree": 0}, "mean_difference": -5.4, "mean_absolute_difference_as_percent_of_the_mean_size": 54.8, "mean_absolute_difference_in_changes_between_members_as_percent_of_their_mean_size": 1.1}, "ωB97M-V in C-PCM against ωB97M-V": {"on_each_member's_sign": {"agree": 1, "disagree": 0, "too_close_to_tell": 1}, "on_each_pair's_order": {"agree": 1, "disagree": 0}, "mean_difference": 0.9, "mean_absolute_difference_as_percent_of_the_mean_size": 9.1, "mean_absolute_difference_in_changes_between_members_as_percent_of_their_mean_size": 9.0}}}]}